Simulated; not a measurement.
{"formula": "Ba2Sr3CaS6", "space_group": "C2/m", "property": "dielectric response", "method": {"name": "r²SCAN perturbation theory for the field, and r²SCAN+rVV10 finite displacements for the vibrations, at 0 K", "program": "dft", "known_error": "In our tests against measurements, in r²SCAN, electronic permittivities of main-group and closed-shell compounds were typically 4% too high (65 crystals), and static ones under 20 were 4% off (85, mostly measured at room temperature)."}, "notes": ["The indices and the reflectance, at normal incidence, hold well below the gap and above the vibrations, and the polarisability is by Clausius and Mossotti's relation. A single permittivity is a mean over directions, and the single index and the reflectance follow from the mean electronic permittivity. The principal indices are listed lowest first, and the birefringence is their spread.", "Tensors have x along a and y in the plane of a and b, and a Born tensor is that of the atom at its site's listed position, with a row for each direction of the field. An element's sites are numbered in the structure's order.", "The listed frequencies are harmonic, at Γ and transverse, with each degenerate set given once. Stability away from Γ wasn't calculated.", "The remaining notes are on the crystal's structure and ground state.", "The gap in r²SCAN+rVV10 is typically 20 to 30% too narrow, by our tests."], "values": {"static_permittivity": 12.1, "electronic_permittivity": 4.41, "ionic_permittivity": 7.71, "refractive_index": 2.1, "principal_refractive_indices": [2.098, 2.1, 2.1], "birefringence": 0.002, "reflectance_below_the_gap": 0.126, "electronic_polarisability_Å3_per_formula_unit": 43.2, "static_permittivity_tensor": [[12.2, 0, 0], [0, 12.0, 0], [0, 0, 12.2]], "electronic_permittivity_tensor": [[4.41, 0, 0], [0, 4.41, 0], [0, 0, 4.4]], "born_charges_e": [{"site": "Ba", "mean": 2.58, "tensor": [[2.61, 0, 0.01], [0, 2.62, 0], [0, 0, 2.51]]}, {"site": "Sr1", "mean": 2.38, "tensor": [[2.42, 0, 0.1], [0, 2.32, 0], [0.1, 0, 2.4]]}, {"site": "Sr2", "mean": 2.37, "tensor": [[2.34, 0, -0.05], [0, 2.39, 0], [-0.04, 0, 2.4]]}, {"site": "Ca", "mean": 2.33, "tensor": [[2.31, 0, -0.01], [0, 2.28, 0], [0, 0, 2.39]]}, {"site": "S1", "mean": -2.43, "tensor": [[-2.39, 0, -0.03], [0, -2.47, 0], [-0.04, 0, -2.42]]}, {"site": "S2", "mean": -2.44, "tensor": [[-2.46, -0.04, 0.02], [-0.03, -2.42, -0.03], [0.02, -0.03, -2.44]]}], "infrared_active_frequencies_cm-1": [91, 94, 105, 108, 122, 128, 146, 149, 153, 168, 174, 184, 205, 208, 213, 217, 229, 233], "permittivity_that_each_adds": [0.04, 0.04, 0.22, 0.11, 0.04, 0.03, 1.27, 1.4, 1.53, 0.35, 0.47, 0.02, 0.59, 0.58, 0.58, 0.32, 0.13, 0.0], "other_optical_frequencies_cm-1": [86, 95, 95, 110, 131, 137, 145, 151, 201, 202, 209, 209, 218, 231, 254], "highest_polar_longitudinal_frequency_cm-1": 294}, "structure": {"cell": {"a": 7.473, "b": 12.942, "c": 7.46, "beta": 109.53}, "sites": [["Ba", "4g", 0, 0.1667, 0], ["Sr", "2c", 0, 0, 0.5], ["Sr", "4h", 0, 0.3332, 0.5], ["Ca", "2b", 0, 0.5, 0], ["S", "4i", 0.2681, 0, 0.2525], ["S", "8j", 0.2442, 0.3412, 0.2561]], "relaxed_in": "r²SCAN+rVV10", "starting_structure": "a calculated one from the Alexandria database"}, "ground_state": {"method": "r²SCAN+rVV10", "program": "dft", "energy_above_hull_meV_per_atom": 36, "magnetic_order": "none"}, "notes_on_the_results": {"notes": ["Of the 7.71 that the ions add to the mean permittivity, 1.53 comes from the vibration at 153 cm⁻¹ (kinetic energy 62% S and 27% Ca), 1.40 from that at 149 cm⁻¹ (67% S and 19% Sr) and 1.27 from that at 146 cm⁻¹ (74% S and 16% Sr). The lowest vibration that adds 0.1 or more is at 105 cm⁻¹ (79% Sr and 12% Ba), and adds 0.22. The polar vibrations' mean frequency, weighted by what each adds and taken over inverse squares, is 160 cm⁻¹.", "The lowest optical vibration's kinetic energy is 92% Ba, and the highest one's 99% S.", "The structure's symmetry forbids piezoelectricity."]}, "run_times": {"this_property": ["r²SCAN+rVV10 finite-difference Γ-point phonons with their ground state (12 atoms, 60 k-points): 95 s on 16 vCPUs (AMD EPYC).", "r²SCAN DFPT permittivity and Born charges with their ground state (12 atoms, 60 k-points, further k-points of its own for the field's response): 24 s on 16 vCPUs (AMD EPYC).", "Together these used 32 vCPU-minutes."]}}